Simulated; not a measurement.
{"formula": "In3HfF7", "space_group": "Cm", "property": "Seebeck coefficient against doping and temperature", "of": {"carriers": "holes"}, "method": {"name": "Boltzmann equation at a constant relaxation time, on r²SCAN's bands with spin–orbit coupling", "program": "The DFT code and BoltzTraP2 26.3.1", "known_error": "In our only tests with gaps over 1 eV in r²SCAN, on three oxides and TiCoSb, whose gaps reach 2.2 eV, it fell short of all 14 measured coefficients, typically by a third."}, "notes": ["BoltzTraP2 interpolated the bands from 493 k-points that symmetry leaves distinct, and misses further points near the edges by about 1 meV.", "Each mass is that of one parabolic band with as many holes and the same conductivity or Seebeck coefficient.", "While one sign of carrier conducts, the coefficient depends on how the relaxation time changes with energy, and not on its length. The second set of values has scattering in proportion to the density of states, which in doped crystals missed measurements by more, nearly always falling short, and sometimes had the wrong sign.", "The highest power factor is sought among the dopings of 10¹⁷ to 10²¹ per cm³ that give the coefficient the carriers' own sign, and leave the Fermi level within 0.5 eV of the gap.", "Doping only moves the Fermi level in the static crystal's bands, which is crude at 10²¹ per cm³. Phonon drag and polarons are left out, and whether the crystal can be so doped or so heated isn't calculated.", "The remaining notes are on the crystal's structure and ground state.", "The gap of a halide in r²SCAN is typically 25 to 35% too narrow, by our tests."], "caution": "Some of these results are doubtful; see the notes after them.", "structure": {"cell": {"a": 8.403, "b": 8.125, "c": 7.126, "beta": 115.85}, "sites": [["In", "2a", 0, 0, 0], ["In", "4b", 0.0186, 0.2328, 0.5339], ["Hf", "2a", 0.5447, 0, 0.1023], ["F", "2a", 0.018, 0, 0.3307], ["F", "2a", 0.4137, 0, 0.2831], ["F", "2a", 0.6963, 0, 0.9519], ["F", "4b", 0.197, 0.3234, 0.3047], ["F", "4b", 0.3905, 0.1781, 0.9299]], "relaxed_in": "r²SCAN", "starting_structure": "a calculated one from the Alexandria database"}, "values": {"net_doping_per_cm3": [1e+18, 1e+19, 1e+20, 1e+21], "seebeck_coefficient_microvolt_per_K": {"300 K": [652, 454, 257, 75], "600 K": [713, 514, 316, 121], "900 K": [743, 545, 346, 148]}, "seebeck_coefficient_with_scattering_by_density_of_states_microvolt_per_K": {"300 K": [623, 425, 234, 66], "600 K": [698, 499, 302, 112], "900 K": [731, 533, 334, 137]}, "seebeck_coefficient_by_axis_microvolt_per_K": {"best conducting": {"300 K": [654, 456, 259, 79], "600 K": [717, 518, 320, 125], "900 K": [746, 548, 349, 150]}, "second": {"300 K": [648, 449, 252, 64], "600 K": [700, 502, 303, 104], "900 K": [730, 531, 333, 134]}, "third": {"300 K": [630, 432, 239, 86], "600 K": [719, 521, 325, 144], "900 K": [774, 576, 378, 191]}}, "conductivity_over_relaxation_time_1e18_per_ohm_m_s": {"300 K": [0.021, 0.21, 2.1, 19], "600 K": [0.019, 0.19, 1.9, 18], "900 K": [0.018, 0.18, 1.7, 16]}, "conductivity_over_relaxation_time_by_axis_1e18_per_ohm_m_s": {"best conducting": {"300 K": [0.046, 0.46, 4.5, 43], "600 K": [0.043, 0.43, 4.2, 40], "900 K": [0.039, 0.39, 3.9, 36]}, "second": {"300 K": [0.017, 0.17, 1.6, 14], "600 K": [0.014, 0.14, 1.4, 12], "900 K": [0.012, 0.12, 1.2, 10]}, "third": {"300 K": [0.0019, 0.019, 0.18, 1.5], "600 K": [0.0016, 0.016, 0.16, 1.5], "900 K": [0.0016, 0.016, 0.16, 1.6]}}, "fermi_level_below_the_valence_band_top_eV": {"300 K": [-0.14, -0.08, -0.01, 0.1], "600 K": [-0.32, -0.2, -0.08, 0.08], "900 K": [-0.52, -0.34, -0.16, 0.06]}, "conductivity_mass_in_electron_masses": {"300 K": [1.3, 1.3, 1.3, 1.5], "600 K": [1.4, 1.4, 1.5, 1.6], "900 K": [1.6, 1.6, 1.6, 1.8]}, "seebeck_mass_in_electron_masses": {"300 K": [3.4, 3.4, 3.3, 2.6], "600 K": [2.7, 2.7, 2.7, 2.3], "900 K": [2.3, 2.3, 2.3, 2.0]}, "highest_power_factor_over_relaxation_time_1e10_W_per_m_K2_s": {"300 K": 17, "600 K": 30, "900 K": 37}, "doping_at_that_power_factor_per_cm3": {"300 K": 3e+20, "600 K": 5e+20, "900 K": 7e+20}, "seebeck_coefficient_at_that_power_factor_microvolt_per_K": {"300 K": 168, "600 K": 178, "900 K": 184}, "gap_of_these_bands_eV": 2.64}, "ground_state": {"method": "r²SCAN", "program": "dft", "energy_above_hull_meV_per_atom": 56, "magnetic_order": "none"}, "notes_on_the_results": {"notes": ["The bands have a gap of 2.64 eV, against a gap of 2.66 eV without spin–orbit coupling.", "Within 0.3 eV of their top, the valence bands have maxima at the zone-boundary point k = (0.5, 0.5, 0) (2 valleys) and at Γ (one valley, 0.29 eV lower). Here k is in the reciprocal axes of the conventional cell. Valleys with a barrier of under 15 meV between them count as one.", "The values without an axis are for grains of all orientations side by side. In so low a symmetry the axes are the conductivity's principal ones, which are found anew at each doping and temperature. It can conduct under 5% as well along the third as it does at best, so the coefficient there is of little use.", "The remaining notes are on the crystal's structure and ground state.", "The crystal's relaxation moved far from the starting structure."]}, "run_times": {"this_property": ["r²SCAN+SOC single point with band energies, 3 runs (11 atoms, 45 k-points): from 19 s (bands at 54 k-points) to 98 s (bands at 219 k-points) on 16 vCPUs, summing to 3.4 min.", "BoltzTraP2, band interpolation and Boltzmann transport (11 atoms, 8 bands, 493 irreducible k-points): 6 s on 4 vCPUs (Intel Xeon).", "BoltzTraP2, band interpolation and search for valleys (11 atoms, 8 bands, 493 irreducible k-points): 4 s on 4 vCPUs (Intel Xeon).", "Together these used 55 vCPU-minutes."]}}